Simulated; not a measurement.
{"formula": "RbNa2AgO2", "space_group": "Pnnm", "property": "refractive index and optical absorption", "method": {"name": "r²SCAN by independent particles, moved to HSE06's gap, without excitons, local fields, phonons or spin–orbit coupling", "program": "dft", "known_error": "In our tests on 54 crystals with direct gaps over 1.2 eV, it missed the refractive index measured below the gap by 3% on average, while Abbe numbers were about a quarter too high, and absorption near the edge was often only half the measured."}, "notes": ["The onsets share the error of HSE06's gap. In our tests on 80 compounds of Cu or Ag, HSE06 missed the measured gap by 0.35 eV on average, and was usually too narrow.", "The remaining notes are on the crystal's structure and ground state.", "r²SCAN puts Cu's and Ag's filled d levels too high, so such a compound's gap is typically 0.8 to 1.5 eV too narrow, and can close."], "values": {"refractive_index_at_long_wavelengths": 1.84, "electronic_permittivity": 3.39, "refractive_index_at_589_nm": 1.91, "refractive_index_at_589_nm_by_polarisation": {"along a": 1.91, "along b": 1.96, "along c": 1.87}, "birefringence_at_long_wavelengths": 0.084, "birefringence_at_589_nm": 0.093, "abbe_number": 16, "onset_of_direct_absorption_at_1_per_μm_eV": 3.69, "onset_above_band_gap_eV": 0.51, "onset_of_direct_absorption_at_10_per_μm_eV": 4.18, "direct_absorption_at_589_nm_per_μm": 0, "efficiency_of_an_ideal_solar_cell_0.5_μm_thick_by_direct_absorption_percent": 0.7}, "structure": {"cell": {"a": 5.647, "b": 10.039, "c": 3.993}, "sites": [["Rb", "2a", 0, 0, 0], ["Na", "4g", 0.43, 0.2291, 0], ["Ag", "2c", 0, 0.5, 0], ["O", "4g", 0.2272, 0.6559, 0]], "relaxed_in": "r²SCAN", "starting_structure": "a calculated one, made by putting other elements into a structure from the Materials Project or the Crystallography Open Database and relaxing it with the learned potential PET-OMat"}, "ground_state": {"method": "r²SCAN", "program": "dft", "energy_above_hull_meV_per_atom": 12, "magnetic_order": "none"}, "notes_on_the_results": {"notes": ["Every transition is moved up by 0.98 eV, which makes the least direct gap 3.27 eV, as in HSE06. The band gap in HSE06 is 3.18 eV, and without phonons nothing is absorbed between the two.", "The transition across r²SCAN's least direct gap, at Γ, is forbidden or nearly so: its Kane energy 2|p|²/m is under 0.01 eV. The first transition at that point whose mean Kane energy is 1 eV or more lies 0.87 eV higher.", "Direct absorption that is under 1 per μm, but can still matter in a thick piece, begins at the least direct gap of 3.27 eV.", "Some polarisation reaches 1 per μm at 3.67 eV, and at 3.76 eV all of them do, a spread of 0.10 eV. By axis, it is first reached at 3.69 eV along a, 3.67 eV along b and 3.76 eV along c.", "Up to 10 eV, the mean ε₂, smoothed by 0.1 eV, has a peak of 5.0 at 5.2 eV.", "Sunlight (AM1.5G) offers 1.1 mA/cm² above the band gap of 3.18 eV, of which a film 500 nm thick on a mirror, with no reflection at its front, absorbs 0.3 by direct transitions. With only the radiative loss of a perfect absorber with that gap, a film's efficiency would be 0.7%."]}, "run_times": {"this_property": ["HSE06 single point with band energies (12 atoms, 48 k-points, bands at 2 k-points): 12 s on 16 vCPUs (Intel Xeon).", "r²SCAN single point with independent-particle optics (12 atoms, 105 k-points, 103 bands, k·p interpolation between the k-points): 74 s on 4 vCPUs (Intel Xeon).", "r²SCAN single point with independent-particle optics (12 atoms, 105 k-points, 1 k-point for the optics, 20 empty bands): 14 s on 4 vCPUs (Intel Xeon).", "Together these used 9.1 vCPU-minutes."]}}